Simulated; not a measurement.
{"formula": "Ti2GeO6", "space_group": "P4_2/mnm", "property": "band gap under pressure", "method": {"name": "r²SCAN, from cells of slightly less and more volume with the shape and atoms relaxed, at 0 K", "program": "dft", "known_error": "In our tests of r²SCAN on nine mostly stiff crystals without moments, the gap's dE/d ln V was on average 1.0 eV from the measured one and its dE/dP 7 meV per GPa, though a soft crystal's error per GPa can be many times that."}, "notes": ["The remaining notes are on the crystal's structure and ground state.", "The gap in r²SCAN is typically 20 to 30% too narrow, by our tests."], "caution": "Some of these results are doubtful; see the notes after them.", "values": {"gap_slope_with_pressure_meV_per_GPa": 4.8, "gap_slope_with_log_volume_eV": -1.13, "least_direct_gap_slope_with_log_volume_eV": -1.13, "hydrostatic_bulk_modulus_GPa": 235}, "structure": {"cell": {"a": 4.534, "c": 8.807}, "sites": [["Ti", "4e", 0, 0, 0.3344], ["Ge", "2a", 0, 0, 0], ["O", "4f", 0.2996, 0.2996, 0], ["O", "8j", 0.3077, 0.3077, 0.3385]], "relaxed_in": "r²SCAN", "starting_structure": "a calculated one from the Alexandria database"}, "ground_state": {"method": "r²SCAN", "program": "dft", "energy_above_hull_meV_per_atom": 34, "band_gap_eV": 1.77, "magnetic_order": "none"}, "notes_on_the_results": {"notes": ["With 2% less and more volume (steps of 0.02 in ln V), and the shape and atoms relaxed, the pressure changes by +4.96 and −4.46 GPa, which is a bulk modulus of 235 GPa. Each 1% of volume changes a by 0.41% and c by 0.19%.", "The r²SCAN gap changes by +25 meV when squeezed and by −20 meV when stretched, so dE/d ln V is −1.13 eV and dE/dP is 4.8 meV per GPa.", "The gap stays direct, so the least direct gap has nearly the same slope.", "Its elastic constants didn't settle whether the structure is mechanically stable, and these results are for it with its symmetry kept."]}, "run_times": {"this_property": ["r²SCAN relaxation in a fixed cell, 5 runs (18 atoms, 192 k-points): from 8 s (1 step) to 21 s (4 steps) on 16 vCPUs (AMD EPYC), summing to 75 s.", "r²SCAN single point with band energies, 3 runs (18 atoms, 75 k-points, bands at 30 k-points): 9 to 10 s each on 4 vCPUs (AMD EPYC), summing to 29 s.", "Together these used 22 vCPU-minutes."]}}